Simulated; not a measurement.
{"formula": "Mo3Al8", "space_group": "C2/m", "property": "lattice thermal conductivity", "of": {"temperature_K": 300}, "method": {"name": "the phonons' Boltzmann equation with three-phonon, four-phonon and isotope scattering but none by electrons, and wave-like tunnelling between branches, on forces from r²SCAN", "program": "The DFT code, phono3py 4.13 and FourPhonon 1.3, with our own scripts for the force constants", "known_error": "In our test of r²SCAN near 300 K on 44 crystals that are bonded in three dimensions, it lay typically 13% above single crystals' measured values and 50% above polycrystals', and one in ten was off by a factor of 2. None of those was a metal or a magnet, or held hydrogen."}, "notes": ["The conductivity is a mean over directions, for the perfect lattice as it is at 0 K, whether or not that survives to this temperature.", "The force constants were fitted to the forces in 128 randomly displaced supercells, without the long-range forces of Born charges, which need a gap.", "In r²SCAN the crystal has no gap, or one of under 0.1 eV. Heat that electrons carry, which is most of a good metal's, is left out, and so is their scattering of phonons. In our test, InAs, InSb and black phosphorus, whose calculated gaps are under 0.1 eV, came within 13% of their measured conductivities. Cu, TiC and θ-TaN came within 15% of the lattice's part in published calculations that have that scattering, but W was 4 times as high. Al was about 2 to 3.5 times as high as published even without it.", "The strongest bonds set the cubic forces' share, which says little of a loosely held atom.", "The carriers' medians are weighted by the heat that each mode carries, and that of the free path needn't be the product of the other two. These medians follow whichever modes still carry the heat, so more scattering can raise them.", "Branches are counted from the lowest at each wavevector.", "The phonons' mesh has 750 wavevectors, and a listed mode's share of the heat is that of all its equivalent wavevectors together. The modes nearest Γ also stand for the longer waves that the mesh misses, so their shares, and those of the lowest frequencies, depend on the mesh.", "Tunnelling between branches is in the conductivity, and is left out of the shares of the heat and of the medians. Tunnelling isn't calculated again for any figure in grains, with one isotope or without four-phonon scattering.", "The grains' walls are taken to scatter every phonon.", "The heat capacity and the diffusivity too are the vibrations' alone.", "The supercells' electrons are smeared by 0.2 eV, which weakens any anomaly that comes from the Fermi surface.", "Wavevectors q are in the reciprocal axes of the conventional cell."], "caution": "The crystal's structure or ground state is in some doubt; see the notes after the results.", "values": {"conductivity_W_per_m_K": 14, "conductivity_by_axis_W_per_m_K": {"a": 14, "b": 15, "c": 13}, "principal_conductivities_W_per_m_K": [12, 15, 15], "isotopically_pure_conductivity_W_per_m_K": 14, "conductivity_in_100_nm_grains_W_per_m_K": 9.2, "lattice_thermal_diffusivity_mm2_per_s": 5.8, "isochoric_heat_capacity_MJ_per_m3_K": 2.39, "heat_carriers": {"median_free_path_nm": 39, "median_speed_km_per_s": 4.3, "median_lifetime_ps": 8.7, "percent_of_heat_capacity_that_carries_half_the_heat": 1.7}, "frequency_below_which_heat_is_carried_cm-1": {"50%": 112, "90%": 244}, "percent_of_heat_by_frequency_cm-1": {"0 to 50": 15, "50 to 100": 28, "100 to 150": 29, "150 to 200": 13, "200 to 250": 5, "250 to 300": 6, "over 300": 4}, "percent_of_heat_by_branch": {"1": 21, "2": 19, "3": 24, "4": 8, "5": 7, "6": 3, "7 to 33": 18}, "modes_that_carry_the_most_heat": [{"branch": 3, "at": "q = (0, 1/15, 0)", "equivalent_wavevectors": 2, "frequency_cm-1": 43, "speed_km_per_s": 7.0, "lifetime_ps": 60, "percent_of_heat": 2.4}, {"branch": 3, "at": "q = (1/5, 0, 0)", "equivalent_wavevectors": 2, "frequency_cm-1": 58, "speed_km_per_s": 7.6, "lifetime_ps": 39, "percent_of_heat": 2.3}, {"branch": 3, "at": "q = (0, 0, 1/5)", "equivalent_wavevectors": 2, "frequency_cm-1": 49, "speed_km_per_s": 7.1, "lifetime_ps": 46, "percent_of_heat": 2.1}, {"branch": 3, "at": "q = (1/5, 0, −1/5)", "equivalent_wavevectors": 2, "frequency_cm-1": 67, "speed_km_per_s": 7.2, "lifetime_ps": 32, "percent_of_heat": 1.5}, {"branch": 3, "at": "q = (1/5, 1/15, 0)", "equivalent_wavevectors": 4, "frequency_cm-1": 75, "speed_km_per_s": 7.5, "lifetime_ps": 17, "percent_of_heat": 1.5}, {"branch": 3, "at": "q = (0, 1/15, 1/5)", "equivalent_wavevectors": 4, "frequency_cm-1": 71, "speed_km_per_s": 7.5, "lifetime_ps": 16, "percent_of_heat": 1.3}, {"branch": 3, "at": "q = (1/5, 1/15, −1/5)", "equivalent_wavevectors": 4, "frequency_cm-1": 88, "speed_km_per_s": 7.6, "lifetime_ps": 15, "percent_of_heat": 1.3}, {"branch": 1, "at": "q = (0, 0, 1/5)", "equivalent_wavevectors": 2, "frequency_cm-1": 32, "speed_km_per_s": 4.7, "lifetime_ps": 56, "percent_of_heat": 1.1}], "heat_capacity_weighted_anharmonic_linewidth_percent_of_frequency": 0.68, "cubic_forces_at_classical_thermal_displacements_percent_of_harmonic": 12, "four_phonon_percent_of_heat_carrying_phonons_scattering": 3, "tunnelling_percent_of_conductivity": 3}, "structure": {"cell": {"a": 9.175, "b": 3.632, "c": 10.026, "beta": 100.91}, "sites": [["Mo", "2a", 0, 0, 0], ["Mo", "4i", 0.0947, 0, 0.6595], ["Al", "4i", 0.1865, 0, 0.2777], ["Al", "4i", 0.2724, 0, 0.9098], ["Al", "4i", 0.3681, 0, 0.5417], ["Al", "4i", 0.4603, 0, 0.1795]], "relaxed_in": "r²SCAN", "starting_structure": "a calculated one from the Materials Project"}, "ground_state": {"method": "r²SCAN", "program": "dft", "energy_above_hull_meV_per_atom": 0, "magnetic_order": "none"}, "notes_on_the_results": {"notes": ["The direction of the lowest principal value lies 26° from the normal to a and b.", "The conductivity would be 3% higher without four-phonon scattering, and unchanged in the relaxation-time approximation.", "Our own correction for the longest sound waves, which phono3py's mesh samples poorly, gives 10% of the conductivity.", "A separate calculation of its harmonic spectrum, by frozen waves, found no imaginary mode at its own wavevectors.", "The remaining notes are on the crystal's structure and ground state.", "The ground state's bands, in r²SCAN, touch or overlap only slightly, and that functional can close a real gap."]}, "run_times": {"this_property": ["Drawing of randomly displaced supercells: 1 s on 4 vCPUs (AMD EPYC).", "r²SCAN single point, 132 runs: from 8 s (33 atoms, 45 k-points) to 66 s (55 atoms, 42 k-points) on 16 vCPUs, summing to 53 min.", "phono3py and FourPhonon, phonon Boltzmann transport with three-phonon scattering and randomly sampled four-phonon processes, after a fit of force constants to given forces (11 atoms, 750 three-phonon q-points): 4.3 min on 16 vCPUs (AMD EPYC).", "Together these used 15 vCPU-hours."]}}